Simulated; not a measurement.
{"material": "amorphous Si₈₈Zr₁₂ oxynitride with 78% N", "family": "silicate glasses and oxynitrides", "design": {"base": "Si", "second": "Zr", "second_percent": 12, "third": null, "third_percent": 0, "fourth": null, "fourth_percent": 0, "nitrogen": 78}, "nominal_atomic_percent": {"N": 46.02, "O": 12.98, "Si": 36.08, "Zr": 4.92}, "method": "One cell of this glass, which learned potentials quenched from the melt and DFT then relaxed. One cell's values scatter about the glass's. Springs kept the hot anions from pairing. So fast a quench leaves more disorder than a real glass has, and the composition may really crystallise or unmix. VASP then calculated the cells in r²SCAN+rVV10 at one k-point, without spin. A cell counts as relaxed if no force is over 0.15 eV/Å. A learned potential proposes how the ions follow a strain or a field, and directions in which it slides are pinned. That can leave one cell's modulus a fifth too high. The moduli are Voigt's averages, an upper bound. Neighbours are counted within 1.32 times the cation's usual distance to its three nearest anions, and their means are over the cations. The mean bond length averages each kind of bond's median. The formation energy is from the elements' crystals and molecules, whose runs had their own cutoff and k-meshes, with no correction. The electrons' responses are plain r²SCAN's. The spectrum is of independent electrons on a finer mesh, with the empty bands raised by HSE06's shift. Tauc's line is fitted where α is 30,000 to 200,000 per cm, and no gap is given where it ends well below the cells' lowest transitions. The index is at 633 nm, from ε∞ in a finite field, with that spectrum's dispersion.", "check_against_measurements": {"summary": "Against measurements on dense films and bulk glasses of oxides and oxynitrides, this method's mean error, and its root-mean-square error in a change, were: density 1% low and 5% (45 cases); Young's modulus 18% low and 21% (29 cases); index 1% high and 3% (34 cases); dielectric constant κ 3% low and 37% (76 cases); Tauc gap 13% low and 23% (31 cases, and 1 with no value). Over amorphous materials of all sorts, they were 1% high and 2% for 50 bond lengths, and 1% high and 13% for 53 coordination numbers. No formation energy or thermal conductivity was compared.", "properties": {"density": {"bar": "met", "least_change_taken_as_resolved": "12%"}, "Young's modulus": {"bar": "missed, with an error in a change of 21% (23% among films), against a bar of 11% and 64% for predicting no change", "least_change_taken_as_resolved": "26%"}, "refractive index": {"bar": "missed, with an error in a change of 4.1% among films, against a bar of 3.5% and 19% for predicting no change", "least_change_taken_as_resolved": "7%"}, "dielectric constant κ": {"bar": "missed, with an error in a change of 37% (45% among films), against a bar of 15% and 90% for predicting no change", "least_change_taken_as_resolved": "45%"}, "Tauc gap": {"bar": "missed, with an error in a change of 23%, against a bar of 9% and 39% for predicting no change", "least_change_taken_as_resolved": "26%"}, "mean bond length": {"bar": "missed, with an error in a change of 2.7% among films, against a bar of 2% and 22% for predicting no change", "least_change_taken_as_resolved": "4%"}, "mean coordination number": {"bar": "missed, with an error in a change of 13% (15% among films), against a bar of 10% and 69% for predicting no change", "least_change_taken_as_resolved": "17%"}}}, "atoms_in_the_cell": {"N": 46, "O": 13, "Si": 36, "Zr": 5}, "density_g_per_cm3": 3.43, "youngs_modulus_gpa": 210.07, "mean_coordination": 4.244, "mean_bond_length_angstrom": 1.795, "formation_energy_ev_per_atom": -1.511, "static_dielectric_constant": 11.535, "refractive_index": 2.089, "tauc_gap_ev": 3.868, "bulk_modulus_gpa": 150.379, "shear_modulus_gpa": 82.889, "electronic_dielectric_constant": 4.205, "hse06_gap_between_levels_at_gamma_ev": 3.687, "failures": [], "structure_from_the_learned_potential": {"cubic_cell_side_angstrom": 10.434, "positions_angstrom": {"N": [[6.509, 5.786, 8.609], [1.901, 4.089, 6.02], [1.942, 10.213, 0.414], [7.9, 7.4, 2.714], [7.668, 8.137, 7.934], [2.801, 8.06, 2.356], [5.056, 8.025, 9.096], [2.522, 7.223, 7.678], [5.254, 7.683, 6.442], [3.364, 5.221, 3.931], [1.299, 0.636, 8.142], [1.051, 0.613, 2.798], [6.767, 10.164, 5.51], [5.917, 6.716, 1.063], [10.186, 3.41, 8.403], [5.962, 1.522, 0.432], [0.643, 5.846, 9.268], [5.122, 3.294, 8.591], [0.977, 4.393, 3.355], [9.302, 9.594, 6.677], [6.246, 5.386, 3.946], [2.904, 2.378, 4.06], [3.599, 10.316, 3.965], [9.308, 9.52, 1.549], [10.216, 4.274, 0.568], [4.712, 4.577, 6.416], [2.478, 3.759, 8.687], [5.423, 8.078, 3.724], [1.34, 2.145, 0.001], [7.324, 8.84, 0.168], [3.607, 1.864, 6.837], [8.557, 3.962, 2.812], [8.602, 6.608, 0.205], [8.865, 1.524, 6.708], [2.39, 7.821, 10.059], [1.221, 0.605, 5.53], [2.781, 7.793, 4.897], [7.182, 4.143, 0.457], [9.441, 4.005, 5.487], [3.884, 0.924, 9.342], [5.756, 3.053, 2.624], [4.571, 9.412, 0.874], [7.88, 7.648, 5.297], [8.309, 0.143, 8.982], [9.214, 0.481, 4.16], [7.128, 2.455, 4.743]], "O": [[8.911, 2.027, 0.593], [0.451, 6.767, 1.566], [6.226, 0.931, 7.698], [6.821, 0.466, 2.852], [10.184, 8.424, 9.156], [9.982, 6.834, 6.833], [4.004, 5.685, 9.509], [10.259, 8.529, 3.805], [3.305, 9.673, 6.846], [9.906, 6.162, 4.107], [7.352, 3.763, 7.114], [3.517, 1.387, 1.635], [4.302, 3.73, 0.606]], "Si": [[2.145, 0.834, 4.106], [0.897, 3.809, 9.65], [7.693, 0.208, 7.197], [2.843, 8.835, 0.879], [1.136, 7.459, 8.913], [4.522, 0.654, 0.478], [3.566, 7.155, 9.074], [10.093, 9.995, 2.968], [6.0, 4.416, 7.66], [7.528, 0.713, 4.291], [2.197, 0.836, 9.518], [6.967, 3.762, 3.525], [4.745, 5.3, 4.845], [5.796, 3.154, 0.953], [9.833, 4.476, 3.898], [5.663, 8.259, 0.246], [1.824, 1.161, 1.391], [8.956, 7.477, 4.006], [3.367, 8.077, 6.433], [6.307, 8.472, 5.216], [8.767, 3.611, 1.103], [7.044, 5.778, 10.358], [2.368, 0.572, 6.822], [9.938, 0.413, 5.746], [8.458, 8.038, 1.26], [8.557, 8.897, 9.181], [3.153, 3.575, 7.021], [2.263, 3.94, 4.32], [8.85, 7.969, 6.672], [4.838, 1.636, 8.094], [8.23, 2.973, 6.023], [6.273, 6.825, 2.823], [3.903, 4.096, 9.532], [10.21, 5.949, 0.342], [3.697, 8.614, 3.698], [6.13, 7.376, 7.946]], "Zr": [[0.246, 4.89, 7.051], [4.775, 1.606, 3.817], [7.67, 0.461, 0.862], [9.938, 1.485, 8.862], [1.628, 6.601, 3.336]]}}, "structure_relaxed_by_dft": {"cubic_cell_side_angstrom": 10.394, "positions_angstrom": {"N": [[6.48, 5.751, 8.582], [1.925, 4.09, 5.978], [1.886, 10.158, 0.376], [7.874, 7.38, 2.695], [7.634, 8.095, 7.893], [2.751, 8.075, 2.362], [5.036, 7.998, 9.053], [2.494, 7.189, 7.641], [5.228, 7.633, 6.408], [3.37, 5.258, 3.913], [1.286, 0.637, 8.065], [1.047, 0.636, 2.768], [6.736, 10.128, 5.49], [5.881, 6.687, 1.061], [10.144, 3.397, 8.327], [5.917, 1.529, 0.462], [0.622, 5.804, 9.229], [5.103, 3.268, 8.566], [0.989, 4.384, 3.321], [9.271, 9.551, 6.645], [6.243, 5.375, 3.932], [2.934, 2.395, 4.036], [3.626, 10.317, 3.969], [9.279, 9.492, 1.53], [10.161, 4.242, 0.556], [4.72, 4.543, 6.377], [2.477, 3.725, 8.646], [5.397, 8.047, 3.709], [1.288, 2.123, 10.349], [7.3, 8.792, 0.161], [3.64, 1.847, 6.76], [8.531, 3.93, 2.814], [8.547, 6.559, 0.191], [8.855, 1.509, 6.683], [2.37, 7.765, 10.026], [1.24, 0.6, 5.478], [2.752, 7.798, 4.873], [7.12, 4.115, 0.506], [9.426, 3.994, 5.472], [3.865, 0.902, 9.291], [5.696, 3.018, 2.702], [4.533, 9.374, 0.873], [7.848, 7.604, 5.276], [8.279, 0.139, 8.94], [9.198, 0.481, 4.144], [7.123, 2.442, 4.756]], "O": [[8.856, 2.003, 0.6], [0.39, 6.773, 1.555], [6.216, 0.922, 7.669], [6.797, 0.46, 2.855], [10.133, 8.377, 9.126], [9.98, 6.826, 6.798], [3.992, 5.66, 9.452], [10.236, 8.491, 3.781], [3.317, 9.629, 6.828], [9.87, 6.132, 4.093], [7.345, 3.732, 7.12], [3.439, 1.391, 1.581], [4.255, 3.741, 0.633]], "Si": [[2.159, 0.864, 4.054], [0.879, 3.805, 9.595], [7.684, 0.199, 7.175], [2.801, 8.803, 0.867], [1.122, 7.414, 8.875], [4.478, 0.659, 0.491], [3.551, 7.131, 9.031], [10.067, 9.967, 2.946], [5.984, 4.385, 7.638], [7.523, 0.709, 4.279], [2.177, 0.813, 9.445], [6.946, 3.755, 3.538], [4.748, 5.306, 4.826], [5.727, 3.137, 1.027], [9.812, 4.447, 3.879], [5.633, 8.229, 0.249], [1.785, 1.161, 1.342], [8.924, 7.446, 3.986], [3.349, 8.039, 6.406], [6.285, 8.436, 5.196], [8.717, 3.583, 1.112], [6.994, 5.737, 10.331], [2.377, 0.563, 6.771], [9.929, 0.409, 5.727], [8.464, 7.988, 1.244], [8.504, 8.858, 9.144], [3.168, 3.566, 6.983], [2.29, 3.955, 4.275], [8.821, 7.936, 6.642], [4.824, 1.618, 8.064], [8.228, 2.962, 6.021], [6.25, 6.801, 2.807], [3.891, 4.072, 9.502], [10.147, 5.913, 0.338], [3.685, 8.618, 3.68], [6.104, 7.331, 7.912]], "Zr": [[0.279, 4.881, 7.004], [4.817, 1.627, 4.051], [7.608, 0.442, 0.859], [9.894, 1.492, 8.842], [1.601, 6.613, 3.345]]}}, "run_times": ["melt and quench on the learned potential PET-MAD-S 1.6 (with VASP's single points, to correct its pressure), 6 runs (100 atoms): 6,387 to 6,764 s each on 4 vCPUs (Intel Xeon).", "r²SCAN+rVV10 relaxation in VASP, 6 runs (100 atoms): 273 to 1,054 s each on 16 vCPUs (AMD EPYC, Intel Xeon).", "r²SCAN response to a field in VASP, 4 runs (100 atoms): 711 to 1,446 s each on 16 vCPUs (AMD EPYC, Intel Xeon).", "r²SCAN+rVV10 force constants in VASP, 4 runs (100 atoms): 343 to 691 s each on 16 vCPUs (AMD EPYC).", "r²SCAN+rVV10 elastic constants in VASP, 6 runs (100 atoms): 478 to 854 s each on 16 vCPUs (AMD EPYC, Intel Xeon).", "HSE06 levels in VASP, 4 runs (100 atoms): 100 to 153 s each on 16 vCPUs (AMD EPYC, Intel Xeon).", "r²SCAN optical spectrum in VASP, 4 runs (100 atoms): 325 to 552 s each on 16 vCPUs (AMD EPYC, Intel Xeon)."]}